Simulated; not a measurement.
{"series": "Core levels of the products of the adsorption of the compounds MH3 on bare Mo(110)", "what_changes": "the central atom M", "about": "These values are gathered from the members' own records, and the series may have further members that aren't given here. A pair of members is compared in the methods that have both. The methods disagree on it if two put it in opposite orders, each by more than any stated margin, and it's otherwise too close to tell if one is within that margin. Signs are counted likewise. A percentage is null where the mean size is within the margin. Agreement between methods doesn't show that they're right.", "quantities": [{"quantity": "shift of the named atom's line from the free molecule's, in eV", "methods_and_checks": ["Plane-wave PAW DFT in VASP 6.6.1, as the difference of total energies with and without a core hole, corrected on a surface for the hole's periodic images. Each functional takes the same structure, which r²SCAN+rVV10 in our DFT code relaxed, mostly from a learned potential's proposal. Each element's binding energies are tied to one measured line, so the functionals' agreement on their size shows little, and it's their changes between members that test them. The runs have a frozen core, and on our test molecules r²SCAN's 2p shifts of Al, Si, P and S were on average 6 to 7% larger than all-electron PySCF's, by up to 0.6 eV, and some metals' were off by as large a share or more. A small shift whose initial- and final-state parts nearly cancel can be off by a larger one. A member with unlike atoms of an element gives the sort that its note names. Unless the quantity names an element, that atom can be of another element from one member to the next, as the one that binds comes first. Outside metals each face has its own zero, its vacuum level, so a change of binding energy between faces includes that of their potentials, and spectra wouldn't show it as it stands. Members can differ in their site and coverage, and their own records have the known errors."], "members": [{"member": "PH3", "note": "2p3/2 of P, bonded to 4 Mo of the surface; counted from free PH3's P bonded to 3 H; its sort is unchecked against measurements", "r²SCAN": -4.43, "RPBE": -4.5, "PBEsol": -4.07}, {"member": "AsH3", "note": "3d5/2 of As, bonded to 4 Mo of the surface; counted from free AsH3's As bonded to 3 H; its sort is unchecked against measurements", "r²SCAN": -4.24, "RPBE": -4.23, "PBEsol": -3.87}], "agreement": {"margin": 0.1, "all methods": {"on_each_member's_sign": {"agree": 2, "disagree": 0}, "on_each_pair's_order": {"agree": 1, "disagree": 0}}, "RPBE against r²SCAN": {"on_each_member's_sign": {"agree": 2, "disagree": 0}, "on_each_pair's_order": {"agree": 1, "disagree": 0}, "mean_difference": -0.03, "mean_absolute_difference_as_percent_of_the_mean_size": 0.9, "mean_absolute_difference_in_changes_between_members_as_percent_of_their_mean_size": 42.1}, "PBEsol against r²SCAN": {"on_each_member's_sign": {"agree": 2, "disagree": 0}, "on_each_pair's_order": {"agree": 1, "disagree": 0}, "mean_difference": 0.365, "mean_absolute_difference_as_percent_of_the_mean_size": 8.4, "mean_absolute_difference_in_changes_between_members_as_percent_of_their_mean_size": 5.3}}}, {"quantity": "shift from the substrate's own line, of a surface atom that the species has changed, in eV", "methods_and_checks": ["Plane-wave PAW DFT in VASP 6.6.1, as the difference of total energies with and without a core hole, corrected on a surface for the hole's periodic images. Each functional takes the same structure, which r²SCAN+rVV10 in our DFT code relaxed, mostly from a learned potential's proposal. Each element's binding energies are tied to one measured line, so the functionals' agreement on their size shows little, and it's their changes between members that test them. The runs have a frozen core, and on our test molecules r²SCAN's 2p shifts of Al, Si, P and S were on average 6 to 7% larger than all-electron PySCF's, by up to 0.6 eV, and some metals' were off by as large a share or more. A small shift whose initial- and final-state parts nearly cancel can be off by a larger one. A member with unlike atoms of an element gives the sort that its note names. Unless the quantity names an element, that atom can be of another element from one member to the next, as the one that binds comes first. Outside metals each face has its own zero, its vacuum level, so a change of binding energy between faces includes that of their potentials, and spectra wouldn't show it as it stands. Members can differ in their site and coverage, and their own records have the known errors."], "members": [{"member": "PH3", "note": "3d5/2 of surface Mo bonded to H and 10 Mo, and to P of the species; its sort is unchecked against measurements", "r²SCAN": -0.04, "RPBE": -0.07, "PBEsol": -0.09}, {"member": "AsH3", "note": "3d5/2 of surface Mo bonded to 10 Mo, and to As of the species; its sort is unchecked against measurements", "r²SCAN": -0.15, "RPBE": -0.17, "PBEsol": -0.18}], "agreement": {"margin": 0.1, "all methods": {"on_each_member's_sign": {"agree": 1, "disagree": 0, "too_close_to_tell": 1}, "on_each_pair's_order": {"agree": 0, "disagree": 0, "too_close_to_tell": 1}}, "RPBE against r²SCAN": {"on_each_member's_sign": {"agree": 1, "disagree": 0, "too_close_to_tell": 1}, "on_each_pair's_order": {"agree": 0, "disagree": 0, "too_close_to_tell": 1}, "mean_difference": -0.025, "mean_absolute_difference_as_percent_of_the_mean_size": null, "mean_absolute_difference_in_changes_between_members_as_percent_of_their_mean_size": 9.1}, "PBEsol against r²SCAN": {"on_each_member's_sign": {"agree": 1, "disagree": 0, "too_close_to_tell": 1}, "on_each_pair's_order": {"agree": 0, "disagree": 0, "too_close_to_tell": 1}, "mean_difference": -0.04, "mean_absolute_difference_as_percent_of_the_mean_size": null, "mean_absolute_difference_in_changes_between_members_as_percent_of_their_mean_size": 18.2}}}]}